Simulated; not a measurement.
{"material": "amorphous C₈₅Si₁₅ at 2.015 g/cm³", "family": "covalent amorphous films", "design": {"base": "C", "second": "Si", "second_percent": 15, "third": null, "third_percent": 0, "fourth": null, "fourth_percent": 0, "packing": 66}, "nominal_atomic_percent": {"C": 85.0, "Si": 15.0}, "method": "One cell of this glass, which learned potentials quenched from the melt and DFT then relaxed. One cell's values scatter about the glass's. Springs hindered gas molecules from forming while it was hot, and where there is Si they also hinder any O from bonding to C or H. The density is an input. So fast a quench leaves far more dangling bonds than a real film has, and the composition may really crystallise or unmix. VASP then calculated the cells in r²SCAN+rVV10 at one k-point, without spin. A cell counts as relaxed if no force is over 0.15 eV/Å. A learned potential proposes how the ions follow a strain or a field, and directions in which it slides are pinned. That can leave one cell's modulus a fifth too high. The moduli are Voigt's averages, an upper bound. Neighbours are counted within 0.4 Å of the sum of their covalent radii but not across four-membered rings, and their means are over the atoms other than hydrogen. The mean bond length averages each kind of bond's median, and leaves out bonds to hydrogen. The formation energy is from the elements' crystals and molecules, whose runs had their own cutoff and k-meshes, with no correction. The electrons' responses are plain r²SCAN's. The spectrum is of independent electrons on a finer mesh, with the empty bands raised by HSE06's shift. The index is at 633 nm, from ε∞ in a finite field, with that spectrum's dispersion. A defect's absorption can pull a cell's index below √ε∞.", "check_against_measurements": {"summary": "Against measurements on deposited films, at their measured densities, this method's mean error, and its root-mean-square error in a change, were: Young's modulus 15% high and 31% (9 cases, and 4 with no value); index 31% high and 76% (10 cases, and 7 with no value); dielectric constant κ 4% low and 23% (13 cases, and 1 with no value). Over amorphous materials of all sorts, they were 1% high and 2% for 50 bond lengths, and 1% high and 13% for 53 coordination numbers. The index did no better than predicting no change. No formation energy or thermal conductivity was compared.", "properties": {"Young's modulus": {"bar": "missed, with an error in a change of 31%, against a bar of 22% and 143% for predicting no change", "least_change_taken_as_resolved": "37%"}, "dielectric constant κ": {"bar": "missed, with an error in a change of 23%, against a bar of 15% and 40% for predicting no change", "least_change_taken_as_resolved": "27%"}, "mean bond length": {"bar": "missed, with an error in a change of 2.7% among films, against a bar of 2% and 22% for predicting no change", "least_change_taken_as_resolved": "4%"}, "mean coordination number": {"bar": "missed, with an error in a change of 13% (15% among films), against a bar of 10% and 69% for predicting no change", "least_change_taken_as_resolved": "17%"}}, "failed": {"refractive index": "an error in a change of 76%, against a bar of 3.5% and 18% for predicting no change"}}, "atoms_in_the_cell": {"C": 85, "Si": 15}, "density_g_per_cm3": 2.015, "youngs_modulus_gpa": 168.109, "mean_coordination": 3.18, "mean_bond_length_angstrom": 1.619, "formation_energy_ev_per_atom": 0.634, "pressure_gpa": -4.064, "bulk_modulus_gpa": 101.202, "shear_modulus_gpa": 68.72, "hse06_gap_between_levels_at_gamma_ev": 0.326, "failures": ["It gave no response to a field. Its gap in r²SCAN is under 0.25 eV, which is too narrow for a finite field."], "structure_from_the_learned_potential": {"cubic_cell_side_angstrom": 10.593, "positions_angstrom": {"C": [[1.419, 2.889, 6.505], [5.435, 3.802, 9.465], [8.232, 7.56, 9.395], [9.279, 6.032, 4.529], [1.818, 7.091, 5.748], [7.88, 2.758, 6.791], [1.521, 2.527, 4.122], [5.897, 6.457, 9.818], [3.858, 5.462, 7.456], [10.068, 2.459, 7.794], [2.325, 4.657, 5.059], [0.701, 1.694, 1.807], [2.922, 4.379, 7.51], [6.338, 5.009, 4.123], [0.441, 10.515, 6.553], [9.716, 0.792, 4.622], [10.071, 10.559, 9.925], [6.202, 7.673, 4.103], [7.86, 8.509, 6.441], [5.104, 7.704, 6.5], [6.243, 7.964, 2.756], [7.371, 4.499, 5.057], [2.164, 7.772, 3.017], [4.427, 5.072, 0.579], [4.402, 3.665, 1.049], [6.881, 3.529, 6.033], [5.882, 3.32, 8.23], [0.953, 1.625, 3.169], [2.747, 4.201, 2.723], [9.6, 7.349, 10.039], [10.405, 6.044, 10.013], [0.636, 5.403, 9.125], [8.835, 7.727, 6.104], [8.657, 4.904, 5.214], [0.795, 9.734, 3.299], [8.249, 0.85, 1.373], [0.833, 2.817, 7.771], [3.153, 3.287, 1.728], [8.256, 0.183, 8.306], [2.293, 8.032, 1.594], [3.359, 7.343, 0.873], [8.575, 1.188, 4.28], [3.979, 7.891, 7.353], [0.445, 0.421, 3.938], [9.406, 4.58, 6.434], [9.152, 3.253, 7.043], [5.266, 5.15, 10.033], [9.398, 6.238, 3.203], [1.743, 6.808, 7.277], [6.376, 0.748, 10.283], [5.891, 4.082, 7.026], [9.836, 6.389, 0.642], [9.718, 6.78, 5.756], [2.324, 3.996, 6.346], [6.037, 6.403, 4.64], [5.517, 3.349, 2.131], [3.645, 6.03, 1.308], [1.462, 8.393, 5.331], [9.611, 6.257, 1.957], [7.362, 1.55, 2.239], [5.817, 3.905, 3.416], [3.228, 6.659, 7.547], [0.512, 9.655, 1.933], [1.498, 8.673, 3.91], [1.252, 8.832, 1.045], [4.78, 2.796, 10.417], [2.144, 3.795, 3.942], [2.541, 6.494, 3.479], [6.232, 2.231, 1.63], [10.163, 5.717, 6.769], [7.48, 1.609, 3.656], [5.937, 8.183, 1.588], [0.635, 5.92, 7.718], [5.494, 6.424, 6.022], [7.731, 0.513, 0.119], [5.147, 5.278, 6.826], [3.307, 9.034, 7.828], [2.28, 6.084, 4.821], [0.394, 0.838, 5.375], [0.94, 9.256, 6.43], [7.145, 6.813, 9.563], [8.623, 0.11, 9.706], [5.771, 1.811, 0.347], [3.025, 5.562, 2.528], [1.11, 2.13, 5.403]], "Si": [[5.45, 0.583, 6.095], [10.047, 0.641, 8.044], [6.151, 2.43, 4.655], [1.8, 3.9, 8.902], [7.6, 8.992, 8.244], [6.923, 1.512, 7.731], [5.621, 9.884, 9.338], [3.254, 1.986, 9.483], [10.116, 0.462, 1.173], [1.54, 8.535, 8.029], [2.135, 2.126, 0.881], [3.999, 0.14, 7.934], [0.302, 8.812, 10.0], [6.189, 8.89, 5.587], [4.976, 7.993, 0.069]]}}, "structure_relaxed_by_dft": {"cubic_cell_side_angstrom": 10.593, "positions_angstrom": {"C": [[1.442, 2.926, 6.52], [5.516, 3.768, 9.442], [8.237, 7.576, 9.341], [9.244, 6.072, 4.512], [1.856, 7.073, 5.742], [8.03, 2.448, 6.246], [1.578, 2.473, 4.144], [5.909, 6.453, 9.83], [3.946, 5.425, 7.469], [10.062, 2.421, 7.702], [2.399, 4.642, 5.063], [0.702, 1.71, 1.828], [2.999, 4.334, 7.547], [6.326, 5.073, 4.108], [0.412, 10.487, 6.561], [9.649, 1.01, 4.76], [10.063, 10.57, 9.926], [6.147, 7.721, 4.103], [7.865, 8.612, 6.377], [5.117, 7.698, 6.527], [6.152, 8.002, 2.764], [7.377, 4.495, 4.99], [2.124, 7.782, 3.011], [4.419, 5.052, 0.514], [4.439, 3.657, 1.023], [6.9, 3.457, 5.9], [6.115, 3.296, 8.228], [0.892, 1.621, 3.199], [2.792, 4.191, 2.727], [9.6, 7.366, 10.025], [10.291, 5.977, 9.956], [0.602, 5.39, 9.061], [8.834, 7.814, 6.054], [8.682, 4.867, 5.137], [0.648, 9.723, 3.337], [8.292, 0.851, 1.472], [0.825, 2.873, 7.763], [3.203, 3.262, 1.737], [8.214, 0.21, 8.355], [2.257, 8.04, 1.59], [3.333, 7.342, 0.84], [8.452, 1.631, 4.871], [3.99, 7.867, 7.379], [0.234, 0.458, 3.979], [9.411, 4.524, 6.382], [9.228, 3.149, 6.864], [5.274, 5.122, 9.973], [9.322, 6.302, 3.164], [1.777, 6.768, 7.245], [6.352, 0.655, 10.418], [6.079, 4.047, 7.031], [9.763, 6.332, 0.585], [9.659, 6.778, 5.745], [2.389, 3.992, 6.365], [6.057, 6.443, 4.648], [5.561, 3.391, 2.085], [3.638, 6.024, 1.264], [1.431, 8.368, 5.337], [9.535, 6.257, 1.923], [7.432, 1.564, 2.393], [5.79, 3.981, 3.384], [3.274, 6.613, 7.549], [0.439, 9.638, 1.953], [1.412, 8.675, 3.917], [1.214, 8.854, 1.06], [4.834, 2.771, 10.412], [2.227, 3.77, 3.957], [2.559, 6.503, 3.466], [6.285, 2.243, 1.693], [10.11, 5.721, 6.765], [7.483, 1.74, 3.801], [5.928, 8.235, 1.578], [0.624, 5.913, 7.684], [5.564, 6.426, 6.06], [7.724, 0.446, 0.244], [5.263, 5.26, 6.863], [3.3, 9.005, 7.869], [2.337, 6.08, 4.816], [0.351, 0.872, 5.436], [0.915, 9.219, 6.441], [7.139, 6.843, 9.541], [8.593, 0.111, 9.772], [5.816, 1.784, 0.398], [3.055, 5.566, 2.513], [1.154, 2.116, 5.419]], "Si": [[5.344, 0.61, 6.068], [10.033, 0.604, 8.06], [5.988, 2.48, 4.557], [1.84, 3.874, 8.935], [7.59, 8.993, 8.205], [6.988, 1.537, 7.579], [5.586, 9.877, 9.35], [3.245, 1.956, 9.531], [10.124, 0.468, 1.185], [1.531, 8.496, 8.031], [2.206, 2.062, 0.964], [3.96, 0.134, 7.961], [0.295, 8.802, 9.996], [6.135, 8.932, 5.582], [4.976, 7.979, 0.068]]}}, "run_times": ["melt and quenches on learned NEPs in LAMMPS, and an anneal on PET-MAD-S 1.6, 6 runs (100 atoms): 3,713 to 5,406 s each on 4 vCPUs (AMD EPYC).", "r²SCAN+rVV10 relaxation in VASP, 5 runs (100 atoms): 421 to 1,536 s each on 16 vCPUs (AMD EPYC, Intel Xeon).", "a step, with no result, 3 runs: 61 to 72 s each on 16 vCPUs (AMD EPYC).", "r²SCAN+rVV10 elastic constants in VASP, 5 runs (100 atoms): 486 to 1,492 s each on 16 vCPUs (AMD EPYC, Intel Xeon).", "HSE06 levels in VASP, 3 runs (100 atoms): 71 to 106 s each on 16 vCPUs (AMD EPYC, Intel Xeon).", "r²SCAN optical spectrum in VASP, 3 runs (100 atoms): 410 to 621 s each on 16 vCPUs (AMD EPYC)."]}